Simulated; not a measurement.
{"formula": "Cs2RuBr5Cl", "space_group": "I4mm", "property": "magnetic ground state among collinear orders", "method": {"name": "r²SCAN+rVV10", "program": "dft", "known_error": "On insulators without a U in our tests, it told rightly whether a magnet has a net moment or is an antiferromagnet in 124 of 135, missed measured ordered moments by 0.4 μB on average, and gave an order to 9 of 22 that really have none. Its competing phases and elements may have used any of our builds. Put on one zero, their energies agreed within 0.13 meV per atom in nine of ten, but about one magnetic run in fifty ended in another state."}, "notes": ["The moments are spins alone, and a site's is that within a sphere whose radius is about 0.4 of its atom's shortest bond. That holds only a third to three quarters of a 4d or 5d ion's spin.", "A label such as Br1 counts that element's sites, in the structure's order.", "Without a U, the gap in r²SCAN+rVV10 of a compound with moments on an open d shell can be several times too narrow."], "caution": "Some of these results are doubtful; see the notes after them.", "values": {"magnetic_order": "antiferromagnetic", "kind_of_order_is_decided_in_this_method": true, "net_moment_μB_per_formula_unit": 0.0, "site_moments_μB": {"Ru": [1.36, -1.36], "Br1": [0.06, -0.06], "Cl": [0.08, -0.08]}, "list_of_orders": [{"order": "the ground state's order (spins opposed in all of the Ru–Ru pairs at 7.40 Å)", "energy_meV_per_magnetic_atom": -9.3}, {"order": "spins opposed in half of the Ru–Ru pairs at 7.40 Å", "energy_meV_per_magnetic_atom": -5.4}, {"order": "parallel spins", "energy_meV_per_magnetic_atom": 0}, {"order": "no moments", "energy_meV_per_magnetic_atom": 647}]}, "structure": {"cell": {"a": 7.527, "c": 10.282}, "sites": [["Cs", "4b", 0, 0.5, 0], ["Ru", "2a", 0, 0, 0.2492], ["Br", "2a", 0, 0, 0.4892], ["Br", "8c", 0.2362, 0.2362, 0.2499], ["Cl", "2a", 0, 0, 0.0234]], "relaxed_in": "r²SCAN+rVV10", "starting_structure": "a calculated one from the Alexandria database"}, "ground_state": {"method": "r²SCAN+rVV10", "program": "dft", "energy_above_hull_meV_per_atom": 3}, "notes_on_the_results": {"notes": ["By their coarse meshes of k-points, the list's energies can be several meV off.", "Spins are opposed in all of the Ru–Ru pairs at 7.40 Å and in none at 7.53 Å. The spins form alternating (001) layers, 5.1 Å apart. With its spins parallel, the net moment is 2.00 μB per formula unit, which counts the spin outside the spheres too.", "This is the lowest state found from four collinear starts. The list's distances and energies, per Ru, are from rougher runs with fewer k-points, on the structure relaxed from parallel spins. With the full k-points, and relaxed only where that promised a gain, this state lies 9.1 meV per Ru below parallel spins. Relaxing this order promised next to no gain, so its structure is the one to which the parallel start relaxed. In the list, the state at +647 is a metal.", "The ground state leaves out spin–orbit coupling, which is strong on Ru, and can change or remove the moments, and with them the order and any gap."]}}